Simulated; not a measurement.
{"formula": "V2AlSb3", "space_group": "P-4m2", "property": "electric field gradients and quadrupole couplings", "method": {"name": "r²SCAN", "program": "dft", "known_error": "In our tests on 74 crystals, none a known magnet or with a U, 83 quadrupole couplings lay typically 10% from the measured ones, but small ones can be far off, and in four salts with nearly degenerate d orbitals Fe's Mössbauer splittings were mostly 1.6 to 3 times too large."}, "notes": ["The gradients are for atoms at rest. Vzz is the tensor's principal value of largest size. A coupling is the size of eQVzz/h, for the isotope's tabulated quadrupole moment Q (Stone, IAEA, INDC(NDS)-0833, 2021). A site's number counts its element's sites in the structure's order.", "Spin–orbit coupling is left out, which can move the gradients at and beside Sb. In our tests it moved some heavy elements' by next to nothing, and Bi's in Bi₂Se₃ by over half.", "The gradients are those of the magnetic state, whose order, uneven filling of the orbitals or slight distortion can give a site a gradient or an asymmetry that the structure's symmetry forbids. Where it makes a site's atoms differ, the largest is given. An NQR line leaves out the hyperfine field of that order, which would split it."], "caution": "Some of these results are doubtful; see the notes after them.", "values": {"sites": {"V": {"Vzz_1e21_V_per_m2": -4.52, "asymmetry": 0.95, "isotope": "51V", "quadrupole_coupling_size_MHz": 5.68, "highest_NQR_line_MHz": 1.1}, "Al": {"Vzz_1e21_V_per_m2": -2.21, "asymmetry": 0.0, "isotope": "27Al", "quadrupole_coupling_size_MHz": 7.83, "highest_NQR_line_MHz": 2.35}, "Sb1": {"Vzz_1e21_V_per_m2": -6.82, "asymmetry": 0.0, "Vzz_axis": "along c", "isotope": "121Sb", "quadrupole_coupling_size_MHz": 89.5, "highest_NQR_line_MHz": 26.9}, "Sb2": {"Vzz_1e21_V_per_m2": 0.37, "asymmetry": 0.38, "Vzz_axis": "at right angles to c", "isotope": "121Sb", "quadrupole_coupling_size_MHz": 4.86, "highest_NQR_line_MHz": 1.42}}}, "structure": {"cell": {"a": 3.76, "c": 7.957}, "sites": [["V", "2g", 0, 0.5, 0.2541], ["Al", "1a", 0, 0, 0], ["Sb", "1b", 0.5, 0.5, 0], ["Sb", "2g", 0, 0.5, 0.6163]], "relaxed_in": "r²SCAN", "starting_structure": "a calculated one from the Alexandria database"}, "ground_state": {"method": "r²SCAN", "program": "dft", "energy_above_hull_meV_per_atom": 169, "magnetic_order": "antiferromagnetic", "kind_of_order_is_decided_in_this_method": false}, "notes_on_the_results": {"notes": ["By Löwdin's projections, Sb1's p orbital along the axis of Vzz holds 1.27 electrons, and the two across it 1.11 each on average; Sb2's p orbital along the axis of Vzz holds 1.14 electrons, and the two across it 1.15 each on average. These counts move charge from anions to cations, so they compare only between sites with like neighbours, and to about 0.03 electron. In our tests an imbalance of under 0.2 electron followed the gradient poorly.", "At V and Al, a coarser mesh of k-points may change the gradient by up to a quarter, or by 0.04 × 10²¹ V/m² where it is small.", "Where the asymmetry is near 1, Vzz's sign and axis say little.", "The remaining notes are on the crystal's structure and ground state.", "The magnetic order is undecided, since the lowest states are too close to rank with confidence. Only some starts reach its moments, and DFT often gives such a metal moments that the real one lacks, so this one's may not be real."]}, "run_times": {"this_property": ["r²SCAN single point with electric field gradients, 2 runs (6 atoms, spin-polarised): 59 s (1,620 k-points) and 2.3 min (3,388 k-points) on 16 vCPUs (AMD EPYC).", "r²SCAN single point (6 atoms, 784 k-points, spin-polarised): 2.6 min on 4 vCPUs (Intel Xeon).", "Together these used 63 vCPU-minutes."]}}